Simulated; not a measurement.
{"property": "capture of carriers at a defect's level", "host": "polar orthorhombic HfO₂", "formula": "HfO2", "space_group": "Pca2_1", "defect": "Sc on a site of Hf", "symbol": "Sc_Hf", "level": "(+1/0)", "series": ["Capture at the levels of Sc_Hf in polar orthorhombic HfO₂", "Capture at the (+1/0) level of Sc_Hf in polar orthorhombic HfO₂, alone and with a neighbouring defect", "Capture at the (+1/0) level of defects on a site of Hf in polar orthorhombic HfO₂", "Capture at the (+1/0) level of Sc on a cation's site, in several hosts"], "method": "Every value is calculated by DFT, and not measured, in our plane-wave PAW DFT code. Each is under its method's name: the screened hybrid HSE06; DD-r²SCAN, which is r²SCAN with a share of 1/ε∞ = 0.212 of unscreened exact exchange; the middle-range hybrid HISS; or plain r²SCAN, whose gap is too narrow. The cell has 144 sites, on r²SCAN's lattice, with one mean-value k-point and smooth cutoffs centred on 510 eV (HSE06 and HISS) and 540 eV (DD-r²SCAN and r²SCAN). Each charge's start came from a search of many sites, shapes and spins in r²SCAN and HSE06, on an earlier build. HSE06 relaxed those starts. To find two states that a downhill path joins, one charge's structure is then given the other charge and relaxed. Each method relaxed both states at those spins, and followed each along the line through the minima, with closed shells kept unpolarised. Lower electronic states were searched for at both minima's structures, and not at the other points. The points take a looser SCF tolerance than the default, which moved a test's energy by under 0.2 meV. Where the carrier leaves its orbital on the defect, the difference of the two curves is extended as a straight line. Levels have Kumagai and Oba's correction (Phys. Rev. B 89, 195205), and count from that method's own band edges. The ions beyond the cell are added, as a second vibration that a point charge displaces, to the relaxation energies, Huang–Rhys factors, light, barriers and cross-sections. Cross-sections follow Alkauskas, Yan and Van de Walle (Phys. Rev. B 90, 075202), on each method's anharmonic curves. All take HSE06's electron–phonon coupling with the bands within 26 meV of the edge, uncorrected for the cell's charge, and a point charge's Sommerfeld factor at HSE06's harmonic mean mass. That analysis is by our own code. There is no spin–orbit coupling, dispersion term, vibrational entropy or narrowing of the gap by vibrations.", "lab_check": {"result": "This kind missed most of the marks that were set before it was compared with measurements. Only its levels passed. The figures are HSE06's, mostly for Si, Ge and GaN, and no gate oxide or silicon nitride was checked.", "levels": "Passed in HSE06 and DD-r²SCAN, and missed in the other two. 55 of 57 were found, and missed by 0.13 eV on average (10% of the gap), and by up to 0.67. DD-r²SCAN's missed by 0.13, HISS's by 0.18 and r²SCAN's by 0.28. Differences within a host missed by 0.14 eV, which is 90% of their mean size, though those over 0.2 eV had the right sign in 93% of pairs. The only three in oxides (Ga₂O₃ and ZnO) were all about 0.4 eV too shallow (34 to 71% of their depth). HSE06's gaps of GaN and AlN are 8% too narrow, and the other hybrids' 5 to 16% too wide. Oxides' gaps may be further off.", "relaxation_energies": "Missed. 20 were too large by 0.17 eV on average (53% of the measured mean), as an offset and not a factor, and the other hybrids' were larger still. In GaN about 0.07 eV of that comes from how the measured ones are defined. Changes within a host were good to 28%, and those over 0.1 eV had the right sign in 96% of pairs. Ten phonon energies were 37% too low, largely as they leave out the ions beyond the cell.", "light": "Missed. All 16 energies were too low, by 0.45 eV on average (17%; DD-r²SCAN's missed by 12% and HISS's by 11%) and by up to 1.3 in ZnO, though changes over 0.2 eV within a host all had the right sign. Ten widths in GaN were within 11% on average, but their order was unreliable.", "cross_sections": "Missed badly. 30 of 44 got a value. The 16 that release under three times their relaxation energy were off by a median factor of 10, and by up to 10⁵. The other 14 were off by a median factor of about 6,000, and by up to 10¹⁰ or more, nearly all too low, as were all 7 at attractive centres.", "barriers": "Missed. The cross-sections' own had a value for only 11, which missed by 0.02 eV on average, or as much as their size. Of the 16 classical barriers on the curves, 8 were under 0.1 eV, and the rest were 0.12 to 2.3 eV. So a high barrier or a small cross-section here doesn't show that the real capture is slow."}, "known_error": "A random sample, of 69 levels of 25 defects, was repeated in HSE06 in a cell about twice as large, at one k-point. In gaps over 2 eV the levels moved by 0.3% of the gap on average, the relaxation energies by 1.5% of their mean and the barriers by 5% of theirs. In narrower gaps those were 1.3%, 7% and 27%, the last mostly in a few cases. Cross-sections typically moved under twofold, but at worst by over 10⁵ (in Ge). By the later, fuller set of those repeats, about one in nine distances between the minima, and one in seven Huang–Rhys factors, moved by 10% or more. Searching 26 crossings in all coordinates changed their barriers by about 20% of their mean, and lowered 5 by over 0.1 eV. In a small cell, VASP's HSE06 repeated 172 sums of the two relaxation energies to 0.3% of their mean in the wider gaps, and to 0.5% in the narrower. In one more it ended in another electronic state, and was 55% higher. A barrier that rests on an extended curve is rough. Searching 61 defects again, with three times the random moves, found a lower state at 7 of their 183 stable charges (4%).", "definitions": "Q is the mass-weighted distance along the straight line from the higher charge's minimum (x = 0) to the lower's (x = 1). A charge's relaxation energy is its energy at the other's structure above its own minimum. Its phonon energy is from the cell's curvature along Q about that minimum, and its Huang–Rhys factor counts the phonons in its relaxation. A barrier on the curves is the least classical energy at which the two states meet, with the carrier at its band's edge. Tunnelling or a crossing off the line can make a real activation energy far lower, and a repulsive centre's field adds to it. Marcus's is (released − λ)²/4λ, for the mean relaxation energy λ, where the two are within twofold. A capture is inverted if it releases more than the final charge's relaxation energy. Light's energies are vertical ones, between the level and that band's edge. They're given where they lie in the gap and both charges keep the carrier on the defect, and don't show that it glows. A width is at half height, for a Gaussian. It takes one vibration along the line for all those in the cell, and so is narrower than they would give wherever soft and stiff ones both take part. A cross-section is for direct capture by many phonons alone, into one final structure, and is the coefficient over √(3kT/m), with the density-of-states mass. It leaves out capture through excited or hydrogen-like states, other vibrations, Auger capture and light, so a real one can be far larger. The carrier is taken to be in its band, though many oxides trap holes by themselves. A host's atom between the sites, with an empty site beside it, has sometimes just swung aside by about 1 Å, with its bonds whole. A small v is a vacancy.", "notes_with_values_in_HSE06_unless_they_name_another_method": ["Some of these results are doubtful; see the notes after them."], "band_gap_eV": {"HSE06": 6.09, "DD-r²SCAN": 6.88, "HISS": 6.97, "r²SCAN": 4.94}, "level_above_valence_band_eV": {"HSE06": 0.52, "DD-r²SCAN": 0.96, "HISS": 1.04, "r²SCAN": -0.1}, "distance_between_the_minima_u½Å": {"HSE06": 3.24, "DD-r²SCAN": 3.35, "HISS": 3.44, "r²SCAN": 2.52}, "longest_move_of_an_atom_Å": {"HSE06": 0.16, "DD-r²SCAN": 0.17, "HISS": 0.18, "r²SCAN": 0.12}, "part_of_each_relaxation_energy_from_ions_beyond_the_cell_eV": 0.29, "states": [{"charge": 1, "net_spin_μB": 2, "structure_in_HSE06": "One Sc lies on a 7-fold site of Hf, with 7 O at 2.07 to 2.28 Å.", "relaxation_is_a_rough_one_from_an_extended_curve_in": "HSE06, DD-r²SCAN and r²SCAN", "relaxation_energy_eV": {"HSE06": 1.03, "DD-r²SCAN": 1.19, "HISS": 1.34, "r²SCAN": 0.61}, "phonon_energy_meV": {"HSE06": 26, "DD-r²SCAN": 27, "HISS": 28, "r²SCAN": 20}, "Huang_Rhys_factor": {"HSE06": 32.0, "DD-r²SCAN": 38.0, "HISS": 42.0, "r²SCAN": 19.0}}, {"charge": 0, "net_spin_μB": 1, "structure_in_HSE06": "One Sc lies on a 7-fold site of Hf, with 7 O at 2.10 to 2.30 Å.", "relaxation_energy_eV": {"HSE06": 1.26, "DD-r²SCAN": 1.34, "HISS": 1.44, "r²SCAN": 0.79}, "phonon_energy_meV": {"HSE06": 29, "DD-r²SCAN": 29, "HISS": 30, "r²SCAN": 29}, "Huang_Rhys_factor": {"HSE06": 37.0, "DD-r²SCAN": 39.0, "HISS": 42.0, "r²SCAN": 21.0}}], "electron_capture": {"reaction": "Sc_Hf(+1) + e⁻ → Sc_Hf(0)", "centre": "attractive", "energy_released_eV": {"HSE06": 5.57, "DD-r²SCAN": 5.91, "HISS": 5.93, "r²SCAN": 5.03}, "barrier_rests_on_an_extended_curve_in": "HSE06, DD-r²SCAN, HISS and r²SCAN", "barrier_on_the_curves_eV": {"HSE06": "over 2.5", "DD-r²SCAN": "over 2.5", "HISS": "over 2.5", "r²SCAN": "over 2.5"}, "Marcus's_barrier_eV": {"HSE06": "over 2.5", "DD-r²SCAN": "over 2.5", "HISS": "over 2.5", "r²SCAN": "over 2.5"}, "emitted_light_eV": {"HSE06": 4.31, "DD-r²SCAN": 4.57, "HISS": 4.49, "r²SCAN": 4.24}, "its_width_at_0_K_eV": {"HSE06": 0.52, "DD-r²SCAN": 0.53, "HISS": 0.55, "r²SCAN": 0.43}, "doubts_on_the_cross_section": "In HSE06 the capture releases over three times its relaxation energy, where one vibration gives far too little, and other routes usually take over. The coupling along the line is very weak, as it is where symmetry forbids it, so other vibrations, or a band just past the edge, may carry the capture. An attractive centre often captures much faster through its hydrogen-like states.", "direct_multiphonon_cross_section_at_300_K_cm²": {"HSE06": "under 1e-24", "DD-r²SCAN": "under 1e-24", "HISS": "under 1e-24", "r²SCAN": "under 1e-24"}, "in_HSE06": {"coupling_eV_per_u½Å": 0.0027, "coupling_taken_at": "Sc_Hf(+1)", "Sommerfeld_factor_at_300_K": 10.0}}, "hole_capture": {"reaction": "Sc_Hf(0) + h⁺ → Sc_Hf(+1)", "centre": "neutral", "energy_released_eV": {"HSE06": 0.52, "DD-r²SCAN": 0.96, "HISS": 1.04, "r²SCAN": -0.1}, "barrier_rests_on_an_extended_curve_in": "HSE06, DD-r²SCAN and r²SCAN", "barrier_on_the_curves_eV": {"HSE06": 0.08, "DD-r²SCAN": 0.01, "HISS": 0.02}, "Marcus's_barrier_eV": {"HSE06": 0.08, "DD-r²SCAN": 0.02, "HISS": 0.02, "r²SCAN": 0.23}, "absorbed_light_that_frees_the_carrier_eV": {"HSE06": 1.78, "DD-r²SCAN": 2.3, "HISS": 2.48, "r²SCAN": 0.7}, "doubts_on_the_cross_section": "A value over 1.2e-14 cm² passes what s-wave scattering allows at 300 K, so it only shows that the capture is very fast.", "direct_multiphonon_cross_section_at_300_K_cm²": {"HSE06": 2.8e-15, "DD-r²SCAN": 2.9e-14, "HISS": 2.3e-14, "r²SCAN": 4.7e-18}, "its_range_among_the_hybrids_in_decades": 1.0, "in_HSE06": {"coupling_eV_per_u½Å": 0.034, "coupling_taken_at": "Sc_Hf(+1)", "Sommerfeld_factor_at_300_K": 1.0, "coefficient_at_300_K_cm³_per_s": 1.8e-08, "cross_section_cm²": {"150 K": 1.6e-15, "450 K": 3.8e-15}, "its_activation_energy_near_300_K_eV": 0.02}}, "agreement_between_methods": {"the_level_lies": {"in the gap's lower half": "HSE06, DD-r²SCAN and HISS", "outside the gap": "r²SCAN"}, "the_lower_barrier_on_the_curves_is": {"the hole's": "HSE06, DD-r²SCAN, HISS and r²SCAN"}, "the_electron's_capture_is": {"inverted": "HSE06, DD-r²SCAN, HISS and r²SCAN"}, "the_hole's_capture_is": {"not inverted": "HSE06, DD-r²SCAN, HISS and r²SCAN"}, "range_of_λ_among_the_hybrids_as_percent_of_its_mean": 19}, "atoms_in_HSE06": {"orbital_that_takes_the_carrier": "By Löwdin's projections at x = 0.5 and one k-point, which can make like atoms differ, it has 62% on O7 (mostly p), 10% on O9 (mostly p) and 5% on O8 (mostly p), and 5% on the half of the atoms that is furthest from the defect.", "bonds_and_near_distances_that_change_most_Å_from_+1_to_0": ["O7–Hf1 2.252 → 2.105", "O7–Hf2 2.143 → 2.010", "Hf2–O10 2.124 → 2.246", "O7–Sc1 2.275 → 2.159", "O9–Hf3 2.230 → 2.134", "O6–Sc1 2.208 → 2.303"], "columns": "atom | place at x = 0, in Å from the defect's middle | move to x = 1, in Å | moments at x = 0 and 1, in μB | Bader charges likewise", "nearest_atoms": ["Sc1 | 0.00 0.00 0.00 | -0.02 0.05 0.11 | 0.01 0.00 | 2.17 2.18", "O1 | -1.05 -1.27 -1.25 | 0.01 0.02 0.02 | 0.00 0.00 | -1.39 -1.40", "O2 | 1.42 -0.80 1.32 | 0.04 -0.03 0.00 | 0.02 0.00 | -1.38 -1.39", "O3 | -1.62 1.19 -0.69 | -0.03 0.01 0.00 | 0.07 0.04 | -1.35 -1.36", "O4 | 0.95 1.78 -0.71 | 0.00 0.01 0.01 | 0.76 0.76 | -0.86 -0.87", "O5 | -1.20 -1.18 1.32 | 0.01 -0.04 0.01 | 0.00 0.00 | -1.39 -1.39", "O6 | 1.62 -0.83 -1.25 | 0.01 0.01 0.01 | 0.02 0.02 | -1.38 -1.38", "O7 | -0.51 1.24 1.84 | 0.01 -0.06 0.05 | 0.76 0.01 | -0.87 -1.38", "O8 | 2.08 1.88 1.86 | 0.06 0.00 0.00 | 0.04 0.00 | -1.36 -1.38", "Hf1 | -2.29 0.10 2.62 | 0.07 0.08 -0.04 | 0.00 0.00 | 2.77 2.78", "O9 | -3.01 1.83 1.84 | -0.10 0.03 0.01 | 0.09 0.00 | -1.34 -1.39", "Hf2 | 0.45 2.99 2.62 | -0.06 -0.15 -0.03 | 0.01 0.00 | 2.77 2.77", "O10 | 1.64 4.25 3.84 | -0.01 -0.02 0.00 | 0.00 0.00 | -1.39 -1.40", "Hf3 | -4.84 2.86 2.58 | -0.01 0.00 -0.01 | 0.00 0.00 | 2.78 2.78"]}, "curves_in_HSE06": {"columns": "x | Q in u½Å | the cell's energy in eV above its own minimum, of Sc_Hf(+1) | of Sc_Hf(0). Brackets mark a point that the curve leaves out, as one charge's electrons are changing their state there or before it, and a dash one that wasn't obtained.", "points": ["-1.73 | -5.61 | 2.596 | –", "-1.27 | -4.12 | 1.400 | –", "-0.83 | -2.70 | 0.602 | –", "-0.41 | -1.33 | 0.146 | (1.357)", "0.00 | 0.00 | 0.000 | 0.966", "0.25 | 0.81 | 0.052 | 0.558", "0.50 | 1.62 | 0.201 | 0.254", "0.75 | 2.43 | 0.426 | 0.065", "1.00 | 3.24 | (0.618) | 0.000", "1.37 | 4.44 | (0.758) | 0.150", "1.74 | 5.62 | – | 0.613", "2.10 | 6.80 | – | 1.415", "2.47 | 7.99 | – | 2.617"]}, "host_crystal": {"primitive_cell_Å": ["0.0000 5.0301 0.0000", "0.0000 0.0000 5.0588", "5.2461 0.0000 0.0000"], "supercell_matrix": [[-2, 1, -1], [1, -2, -1], [-1, -2, 1]], "nearest_image_Å": 12.4, "means_over_directions_in_r²SCAN": {"optical_permittivity": 4.71, "static_permittivity": 21.6, "mean_longitudinal_optical_phonon_meV": 81}, "masses_of_one_band_and_valley_in_HSE06": {"electron": {"density_of_states": 1.9, "harmonic_mean": 1.8}, "hole": {"density_of_states": 3.5, "harmonic_mean": 1.9}}}, "notes_on_the_results": {"notes_with_values_in_HSE06_unless_they_name_another_method": ["The search for starts, in HSE06 or r²SCAN, met a state well under its own lowest Sc_Hf(+1), at this charge or another, in which the host had rearranged further or another defect had formed. That state wasn't taken as a start.", "The search for starts, in HSE06 or r²SCAN, met a state well under its own lowest Sc_Hf(0), at this charge or another, in which the host had rearranged further or another defect had formed. That state wasn't taken as a start.", "In r²SCAN the level lies outside the gap, so one of the two charges would give up its carrier to a band.", "With no defect, this host traps two holes in HSE06 as an O–O bond, and this level is little deeper than that, if at all. "]}, "run_times": ["HSE06 relaxation and search for lower electronic states in our DFT code, 3 runs (144 atoms): 32 to 45 s each on one H100.", "HSE06 in our DFT code: both charges' relaxations, the points of both curves, and the searches for lower electronic states (144 atoms): 304 s on one H100.", "HSE06 relaxation of the perfect supercell, and band edges in the primitive cell, in our DFT code (144 atoms): 20 s on one H200.", "HSE06 electron–phonon couplings with the band edges in our DFT code (144 atoms): 145 s on one H100.", "DD-r²SCAN in our DFT code: both charges' relaxations, the points of both curves, and the searches for lower electronic states (144 atoms): 389 s on one H100.", "DD-r²SCAN relaxation of the perfect supercell, and band edges in the primitive cell, in our DFT code (144 atoms): 23 s on one H200.", "HISS in our DFT code: both charges' relaxations, the points of both curves, and the searches for lower electronic states (144 atoms): 391 s on one H100.", "HISS relaxation of the perfect supercell, and band edges in the primitive cell, in our DFT code (144 atoms): 46 s on one H200.", "r²SCAN in our DFT code: both charges' relaxations, the points of both curves, and the searches for lower electronic states (144 atoms): 1,793 s on 32 vCPUs (AMD EPYC 9755).", "r²SCAN relaxation of the perfect supercell, and band edges in the primitive cell, in our DFT code (144 atoms): 34 s on 32 vCPUs (AMD EPYC)."]}